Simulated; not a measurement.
{"formula": "ScPO4", "space_group": "I4_1/amd", "property": "the electronic and static permittivities, Born charges and optical vibrations at Γ", "method": {"name": "a repeat of the dielectric response, starting from the crystal as relaxed in r²SCAN", "program": "VASP 6.6.1", "run_in": "r²SCAN", "the_first_calculation_was_run_in": "r²SCAN", "as_run": ["VASP calculated the response to a field from finite fields, and the vibrations at Γ from displacements in r²SCAN, for the crystal as our DFT code relaxed it."], "by_quantity": ["birefringence: r²SCAN, of the electrons alone, at long wavelengths; in size", "refractive index: r²SCAN, of the electrons alone, at long wavelengths"], "the_first_calculation_in_general": "Perturbation theory gives the electronic permittivity and, except in most magnets, the Born charges. Where it can't take the ground state's functional, another stands in. Harmonic vibrations give the ions' part. Against measurements, r²SCAN's electronic permittivity was typically 5% off (HSE06's 2%), at worst 31% high or 66% low, and the top frequency 3%. Across 120 crystals, r²SCAN's static permittivity was typically 4% off below 20, and 21% above. Our DFT code gives the electrons' response and force constants. A repeat uses VASP. Our own scripts take slopes where runs give only forces or Berry phases, impose symmetry and sum rules, find the modes, and apply Gonze and Lee's formulas.", "caveats": ["VASP's response to a field is on a fixed k-mesh, and unlike our DFT code's has no test of its own error."]}, "notes": ["VASP calculated the response to a field from finite fields, and the vibrations at Γ from displacements in r²SCAN, for the crystal as our DFT code relaxed it.", "VASP's response to a field is on a fixed k-mesh, and unlike our DFT code's has no test of its own error. We set its finite fields up to 2.5 times as strong as those from which VASP warns of tunnelling."], "structure": {"origin_choice": 2, "cell": {"a": 6.591, "c": 5.793}, "sites": [["Sc", "4a", 0, 0.75, 0.125], ["P", "4b", 0, 0.25, 0.375], ["O", "16h", 0, 0.0698, 0.2065]], "relaxed_in": "r²SCAN", "starting_structure": "a measured one from the Crystallography Open Database"}, "values": {"electronic_permittivity": 3.54, "static_permittivity": 11.0, "refractive_index": 1.882, "birefringence": 0.128, "lowest_optical_vibration_at_Γ_in_cm⁻¹": 127, "highest_vibration_at_Γ_without_the_longitudinal_shift_in_cm⁻¹": 1078, "highest_vibration_at_Γ_with_the_longitudinal_shift_in_cm⁻¹": 1199}, "notes_on_the_results": {"notes": ["Electronic permittivity ε∞, with the ions held: 3.38 in the plane of a and b and 3.86 along c, with a mean of 3.54. Well below the gap and above the vibrations, the mean gives a refractive index of 1.882, and the birefringence is 0.128, with the higher index for a field along c.", "Born charges in e, as means over directions: Sc +3.99, P +3.88 (principal values +3.47, +3.47 and +4.70), O −1.97 (principal values −2.97, −1.88 and −1.06).", "Static permittivity, with the ions free and the cell held: 10.2 in the plane of a and b and 12.7 along c, with a mean of 11.0. Of the 7.47 that the ions add to the mean, 3.57 comes from the vibration at 272 cm⁻¹ (kinetic energy 65% Sc and 28% O), 2.60 from that at 324 cm⁻¹ (60% Sc and 40% O) and 0.62 from that at 986 cm⁻¹ (59% O and 41% P). The polar vibrations' mean frequency, weighted by what each adds and taken over inverse squares, is 313 cm⁻¹.", "Optical vibrations at Γ, without the longitudinal shift, run from 127 to 1078 cm⁻¹, and number 33. The lowest one's kinetic energy is 100% O, and the highest one's 63% O and 37% P. With the field that a long polar wave brings, the highest frequency in any direction is 1199 cm⁻¹, and that vibration's kinetic energy is 53% O and 46% P."]}, "run_times": {"this_calculation": ["VASP, r²SCAN finite-field permittivity and Born charges with their ground state (12 atoms, 4×4×4 k-mesh): 30 min on 16 vCPUs (AMD EPYC).", "VASP, r²SCAN forces in one displaced cell for Γ phonons, 8 runs (12 atoms, 72 k-points): 53 s to 1.8 min each on 16 vCPUs, summing to 9.5 min.", "Together these used 11 vCPU-hours."]}}